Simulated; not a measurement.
{"formula": "Ca2Pd2Ga", "space_group": "C2/c", "property": "pair of antisites", "of": {"defect": "Ga and Pd on each other's sites", "charge": 0}, "method": {"name": "r²SCAN supercell, relaxed in a fixed cell", "program": "dft", "known_error": "It wasn't checked against measurement; in our tests larger cells changed it by up to 0.52 eV, and may change it by more where the two atoms aren't neighbours or leave their sites."}, "notes": ["Two nearby atoms of unlike elements, from among Ca, Ga and Pd, were exchanged in a supercell of 60 atoms that repeats every 9.9 Å, and all atoms were relaxed in the fixed cell."], "structure": {"cell": {"a": 9.877, "b": 5.682, "c": 7.802, "beta": 103.09}, "sites": [["Ca", "8f", 0.1499, 0.1359, 0.1497], ["Pd", "8f", 0.1278, 0.3679, 0.5026], ["Ga", "4e", 0, 0.6337, 0.25]], "relaxed_in": "r²SCAN", "starting_structure": "a calculated one from the Materials Project"}, "values": {"energy_to_exchange_two_nearby_atoms_eV": 0.98}, "ground_state": {"method": "r²SCAN", "program": "dft", "energy_above_hull_meV_per_atom": 0, "magnetic_order": "none"}, "notes_on_the_results": {"notes": ["The cheapest pair that stays exchanged is Ga–Pd (2.53 Å), whose exchange takes 0.98 eV.", "The mean distance to the atoms that were nearest to each site goes from 2.55 to 2.70 Å with Pd on Ga's site (3 Pd and 1 Ga, which end at 2.49 to 2.78 Å) and from 2.63 to 2.57 Å with Ga on Pd's site (2 Pd and 1 Ga).", "A learned potential (PET-OMat) gave DFT its first guesses, and found no other low minimum by pushing the atoms around this pair, leaving aside any in which it goes back. Also relaxed: Ga–Pd (2.58 Å), 0.21 eV higher. That comparison is only on the relaxation's coarser k-points. Ca–Pd (3.10 Å) and Ca–Pd (3.12 Å) don't count, since on relaxing one of the two atoms goes back to its own site. Further pairs were relaxed only with that potential, which puts Ca–Ga (3.39 Å), Ca–Ga (3.37 Å), Ca–Pd (3.03 Å) and Ca–Pd (3.07 Å) higher, though it can misrank them."]}, "run_times": {"this_property": ["The learned potential PET-OMat, relaxations of a supercell with an antisite pair (60 atoms, 8 defect positions): 31 s on 16 vCPUs (AMD EPYC).", "r²SCAN relaxation in a fixed cell, 5 runs (60 atoms, 12 k-points): from 55 s (4 steps) to 3.4 min (17 steps) on 16 vCPUs (AMD EPYC), summing to 9.5 min.", "r²SCAN single point, 10 runs: from 48 s (10 atoms, 720 k-points) to 4.8 min (60 atoms, 120 k-points) on 16 vCPUs (AMD EPYC), summing to 21 min.", "r²SCAN single point (10 atoms, 72 k-points): 10 s on 4 vCPUs (AMD EPYC).", "Together these used 8.2 vCPU-hours.", "Its runs, timed or not, include those on the perfect crystal."]}}